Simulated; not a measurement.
{"material": "amorphous Si₆₃Ca₃₇ oxynitride with 52% N", "nominal_atomic_percent": {"Ca": 16.13, "N": 29.33, "O": 27.07, "Si": 27.47}, "how_its_cells_were_made": "The learned potential PET-MAD-S 1.6 cooled 6 melts of about 102 atoms (starting temperature 3600 to 4300 K) at 79 to 95 K/ps, with its pressure corrected to DFT's, to 45% of their starting temperature, and then to 300 K in a few ps. VASP, in r²SCAN+rVV10 without spin, then relaxed each glass's atoms and volume at 0 K. Springs kept the hot anions from pairing. So fast a quench leaves more disorder than a real glass has, and the composition may really crystallise or unmix.", "cell": "Number 2 of 6. One cell's values scatter about the glass's.", "atoms_in_the_cell": {"Ca": 17, "N": 30, "O": 28, "Si": 28}, "structure": {"method": "A learned potential's quench, last relaxed in r²SCAN+rVV10 by our DFT code.", "cubic_cell_side_angstrom": 10.876, "positions_angstrom": {"Ca": [[7.86, 7.25, 1.08], [3.6, 3.1, 7.03], [7.59, 10.61, 2.83], [6.96, 9.9, 9.89], [7.85, 5.84, 5.53], [6.53, 3.48, 8.03], [2.15, 0.35, 2.44], [10.49, 2.23, 10.24], [3.55, 0.09, 8.27], [0.33, 3.15, 5.14], [8.87, 1.01, 7.61], [8.53, 8.86, 6.59], [4.82, 6.86, 2.75], [3.64, 6.81, 7.04], [7.58, 3.94, 1.48], [4.91, 1.88, 0.38], [10.41, 8.0, 3.71]], "N": [[6.84, 10.38, 7.24], [1.31, 6.49, 7.53], [1.13, 8.85, 1.15], [7.5, 2.05, 5.98], [10.58, 8.84, 7.97], [5.76, 8.38, 0.45], [0.22, 0.84, 8.49], [3.08, 9.94, 4.12], [1.98, 9.96, 9.56], [3.32, 5.81, 4.89], [9.96, 9.86, 10.2], [5.49, 9.23, 3.04], [4.37, 3.24, 4.63], [10.63, 3.57, 2.27], [0.85, 5.75, 0.94], [5.62, 6.31, 9.45], [8.04, 7.92, 9.32], [10.87, 0.59, 1.46], [8.0, 5.34, 7.95], [1.66, 3.06, 0.25], [3.14, 7.62, 0.0], [9.23, 1.38, 3.6], [4.83, 8.9, 8.71], [5.57, 0.53, 4.74], [6.63, 7.51, 7.0], [2.54, 4.35, 2.64], [8.96, 4.01, 4.43], [10.38, 1.01, 5.95], [4.21, 1.86, 2.52], [10.58, 4.76, 9.42]], "O": [[0.53, 5.49, 4.04], [6.17, 0.06, 0.95], [5.2, 1.58, 7.32], [3.86, 4.57, 10.66], [1.85, 2.09, 3.85], [9.15, 6.22, 2.98], [2.23, 4.28, 8.6], [1.91, 10.68, 6.54], [2.35, 7.0, 2.69], [3.66, 10.17, 0.87], [4.79, 9.11, 5.92], [6.24, 3.64, 10.37], [5.97, 5.56, 4.25], [10.54, 4.3, 7.12], [8.93, 9.81, 4.61], [5.93, 5.56, 1.22], [8.75, 2.89, 8.69], [1.66, 2.38, 6.72], [8.89, 5.41, 0.43], [10.48, 7.29, 10.28], [9.89, 7.23, 5.91], [6.84, 2.5, 3.38], [8.73, 2.1, 1.0], [0.52, 10.26, 4.13], [1.32, 8.34, 5.64], [5.04, 4.82, 6.69], [9.27, 9.11, 1.83], [3.62, 2.25, 9.37]], "Si": [[0.83, 1.04, 6.95], [1.25, 4.1, 1.48], [1.81, 7.18, 1.11], [3.14, 2.91, 3.38], [2.18, 5.66, 3.69], [2.78, 3.51, 9.98], [10.36, 5.75, 10.77], [8.15, 2.53, 4.49], [9.31, 4.36, 8.3], [5.3, 1.99, 3.82], [6.28, 0.88, 6.3], [0.34, 7.63, 6.81], [2.47, 9.25, 0.06], [4.8, 7.77, 10.06], [9.99, 0.17, 4.59], [1.81, 9.82, 5.12], [10.49, 9.87, 1.0], [0.41, 10.15, 9.03], [5.43, 5.03, 10.64], [4.7, 9.9, 4.42], [4.75, 4.88, 5.07], [9.65, 8.34, 9.4], [5.21, 9.66, 1.41], [9.95, 4.85, 3.33], [9.92, 1.86, 2.08], [5.79, 8.96, 7.25], [7.12, 6.72, 8.45], [0.83, 5.04, 8.13]]}}, "density": {"method": "The volume that VASP's r²SCAN+rVV10 gave after the learned potential's quench.", "known_error": "It was 4% from the measured density (root mean square) in 45 oxide glasses and dense films.", "g_per_cm3": 3.01}, "thermal_conductivity": {"method": "Calculated by the harmonic theory of Allen and Feldman, in r²SCAN+rVV10 without spin, by our plane-wave PAW DFT code. That relaxed the cell's atoms again at its volume, to 0.003 eV/Å, and found its force constants by perturbation theory, at 500 eV and Γ. They were interpolated to 4×4×4 wavevectors, with the long-ranged forces of the Born charges. A mode's diffusivity sums its couplings to the others by the heat flux, and we gave that sum's delta function a Gaussian's standard deviation of 1.4 meV, which is four spacings of the lower half of the modes. The modes have Bose–Einstein statistics, and the structure is frozen at every temperature. Anharmonicity, the long free paths of sound waves, any electrons' heat and a film's interfaces are left out.", "known_error": "It usually reads low, and it failed its check on films. For about 55 bulk oxide glasses at room temperature, it gave a median 0.8 of the measured value, and 0.65 to 1.1 for eight in ten. About a quarter of those were measured as diffusivities, which we multiplied by our own heat capacities. For 19 oxide and nitride films the median was 0.8 too, but that range was 0.5 to 1.6, and it predicted the changes between one laboratory's films no better than assuming none. In–Zn and In–Ga–Zn oxides read 0.45 to 0.75, and no oxide of Hf or Zr could be checked. Other temperatures are nearly unchecked, and the cold values can be much lower still, as Si₃N₄'s was at 100 K.", "at_300_k_w_per_m_k": 0.97, "along_x_y_and_z_at_300_k_w_per_m_k": [1.06, 0.924, 0.925], "by_temperature_w_per_m_k": {"100 K": 0.455, "150 K": 0.657, "200 K": 0.797, "250 K": 0.896, "300 K": 0.97, "400 K": 1.07, "500 K": 1.13, "600 K": 1.16}}, "dielectric_response": {"method": "Perturbation theory in r²SCAN+rVV10 by our DFT code, on a shifted 2×2×2 mesh, with the ions' part from the harmonic modes at Γ. One soft mode can dominate that part in a cell.", "known_error": "These weren't themselves checked against measurements. In 356 oxide cells both constants were a median 2% above those of a method in VASP, whose static constant erred by about 25% against measured oxides. That one was 1.6 to 1.8 times too high for five of nine films with much La or Zr, and only 0.4 to 0.6 of the four highest measured constants, those of Nb₂O₅, SrTa₂O₆, LaLuO₃ and a bismuth borate.", "electronic_dielectric_constant": 3.46, "static_dielectric_constant": 9.66, "mean_born_charges_e": {"Ca": 2.4, "N": -2.36, "O": -2.01, "Si": 3.08}}, "run_times": ["r²SCAN+rVV10 relaxation, perturbation theory with a field and Allen–Feldman sums in our DFT code (103 atoms): 334 s on 16 vCPUs (AMD EPYC)."]}